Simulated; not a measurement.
{"formula": "La2MoO5", "space_group": "P4/m", "property": "band gap and magnetic moments under pressure", "method": {"name": "r²SCAN+U (U = 2.7 eV on Mo), from cells of slightly less and more volume with the shape and atoms relaxed, at 0 K", "program": "dft", "known_error": "In our tests of r²SCAN on nine mostly stiff crystals without moments, the gap's dE/d ln V was on average 1.0 eV from the measured one and its dE/dP 7 meV per GPa, though a soft crystal's error per GPa can be many times that, and those tests say nothing of a magnet's slopes."}, "notes": ["The remaining notes are on the crystal's structure and ground state.", "The gap in r²SCAN+U may be too narrow, but a U on Mo or W can also open a gap in a crystal that is really a metal.", "r²SCAN+U can choose the wrong magnetic order, or give one to a crystal that really has none."], "caution": "The crystal's structure or ground state is in some doubt; see the notes after the results.", "values": {"gap_slope_with_pressure_meV_per_GPa": -17.2, "gap_slope_with_log_volume_eV": 2.24, "least_direct_gap_slope_with_log_volume_eV": 2.24, "log_moment_slope_with_log_volume": 3.85, "hydrostatic_bulk_modulus_GPa": 130}, "structure": {"cell": {"a": 12.619, "c": 6.167}, "sites": [["La", "4j", 0.0925, 0.268, 0], ["La", "4j", 0.2255, 0.6159, 0], ["La", "4k", 0.1091, 0.7947, 0.5], ["La", "4k", 0.297, 0.3913, 0.5], ["Mo", "2g", 0, 0, 0.1844], ["Mo", "2h", 0.5, 0.5, 0.1939], ["Mo", "4i", 0, 0.5, 0.2646], ["O", "4j", 0.1003, 0.4634, 0], ["O", "4k", 0.1043, 0.4627, 0.5], ["O", "8l", 0.0432, 0.145, 0.2725], ["O", "8l", 0.0514, 0.6385, 0.2388], ["O", "8l", 0.2429, 0.2568, 0.2475], ["O", "8l", 0.3504, 0.5436, 0.2626]], "relaxed_in": "r²SCAN+U (U = 2.7 eV on Mo)", "starting_structure": "a calculated one from the Open Quantum Materials Database"}, "ground_state": {"method": "r²SCAN+U", "program": "dft", "energy_above_hull_meV_per_atom": 49, "band_gap_eV": 1.03, "magnetic_order": "antiferromagnetic"}, "notes_on_the_results": {"notes": ["With 2% less and more volume (steps of 0.02 in ln V), and the shape and atoms relaxed, in the same magnetic order, the pressure changes by +2.72 and −2.49 GPa, which is a bulk modulus of 130 GPa. Each 1% of volume changes a by 0.34% and c by 0.33%.", "The r²SCAN+U gap changes by −43 meV when squeezed and by +47 meV when stretched, so dE/d ln V is 2.24 eV and dE/dP is −17.2 meV per GPa.", "The gap stays direct, so the least direct gap has nearly the same slope.", "The integral of the spin density's size, which is 0.12 μB per atom, changes by −9.13% when squeezed and by +6.26% when stretched, so d ln m/d ln V is 3.85.", "The remaining notes are on the crystal's structure and ground state.", "A U works against bonds between atoms of Mo or W, and favours moments in their place: in our tests with r²SCAN, it removed the pairs of MoO₂'s measured structure, and took the real La₂Mo₂O₇ from 9 to 67 meV per atom above the hull. This crystal has such bonds, so its energy above the hull is probably too high. Here such atoms have moments and lie near enough to bond, so those moments, the structure and any gap may be false."]}, "run_times": {"this_property": ["r²SCAN+U relaxation in a fixed cell, 6 runs (128 atoms, 3×3×3 k-mesh, spin-polarised): from 12 min (3 steps) to 37 min (8 steps) on 32 vCPUs (AMD EPYC), summing to 2.3 h.", "r²SCAN+U single point with band energies, 3 runs (128 atoms, 3×3×3 k-mesh, bands at 44 k-points, spin-polarised): 16 to 17 min each on 16 vCPUs (AMD EPYC), summing to 48 min.", "Together these used 86 vCPU-hours."]}}